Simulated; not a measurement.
{"formula": "Ba2GeTe2F2", "space_group": "P-4m2", "property": "dielectric response", "method": {"name": "r²SCAN perturbation theory for the field, and r²SCAN+rVV10 finite displacements for the vibrations, at 0 K", "program": "dft", "known_error": "In our tests against measurements, in r²SCAN, electronic permittivities of main-group and closed-shell compounds were typically 4% too high (65 crystals), and static ones under 20 were 4% off (85, mostly measured at room temperature)."}, "notes": ["In our tests on crystals that have gaps under 1.5 eV and no Pb or Bi, the electronic permittivity was up to 40% off.", "The indices and the reflectance, at normal incidence, hold well below the gap and above the vibrations, and the polarisability is by Clausius and Mossotti's relation. A single permittivity is a mean over directions, and the single index and the reflectance follow from the mean electronic permittivity. The principal indices are listed lowest first, and the birefringence is their spread.", "Tensors have x along a and y in the plane of a and b, and a Born tensor is that of the atom at its site's listed position, with a row for each direction of the field. An element's sites are numbered in the structure's order.", "The listed frequencies are harmonic, at Γ and transverse, with each degenerate set given once. Stability away from Γ wasn't calculated.", "The values leave out spin–orbit coupling.", "The remaining notes are on the crystal's structure and ground state.", "Without spin–orbit coupling, a narrow gap in r²SCAN+rVV10 of a compound of Sb, Te, Hg or Tl can be too wide as well as too narrow.", "With spin–orbit coupling a gap in r²SCAN+rVV10 is usually too narrow, so it needn't be nearer the real one than the gap without."], "caution": "Some of these results are doubtful; see the notes after them.", "values": {"static_permittivity": 16.2, "electronic_permittivity": 6.47, "ionic_permittivity": 9.76, "refractive_index": 2.54, "principal_refractive_indices": [2.238, 2.684, 2.684], "birefringence": 0.446, "reflectance_below_the_gap": 0.19, "electronic_polarisability_Å3_per_formula_unit": 31.1, "static_permittivity_tensor": [[17.2, 0, 0], [0, 17.2, 0], [0, 0, 14.3]], "electronic_permittivity_tensor": [[7.2, 0, 0], [0, 7.2, 0], [0, 0, 5.01]], "born_charges_e": [{"site": "Ba", "mean": 3.02, "tensor": [[2.8, 0, 0], [0, 2.7, 0], [0, 0, 3.57]]}, {"site": "Ge", "mean": 2.27, "tensor": [[2.77, 0, 0], [0, 2.77, 0], [0, 0, 1.27]]}, {"site": "Te", "mean": -2.27, "tensor": [[-0.85, 0, 0], [0, -4.36, 0], [0, 0, -1.6]]}, {"site": "F1", "mean": -1.84, "tensor": [[-1.48, 0, 0], [0, -1.48, 0], [0, 0, -2.56]]}, {"site": "F2", "mean": -1.94, "tensor": [[-1.57, 0, 0], [0, -1.57, 0], [0, 0, -2.67]]}], "infrared_active_frequencies_cm-1": [34, 71, 72, 96, 121, 156, 203, 204, 236, 253], "permittivity_that_each_adds": [2.18, 0.28, 1.62, 0.0, 2.89, 0.62, 0.01, 1.3, 0.0, 0.85], "other_optical_frequencies_cm-1": [92, 128], "highest_polar_longitudinal_frequency_cm-1": 322}, "structure": {"cell": {"a": 4.481, "c": 10.038}, "sites": [["Ba", "2g", 0, 0.5, 0.3584], ["Ge", "1a", 0, 0, 0], ["Te", "2g", 0, 0.5, 0.8158], ["F", "1c", 0.5, 0.5, 0.5], ["F", "1d", 0, 0, 0.5]], "relaxed_in": "r²SCAN+rVV10", "starting_structure": "a calculated one from the Open Quantum Materials Database"}, "ground_state": {"method": "r²SCAN+rVV10", "program": "dft", "energy_above_hull_meV_per_atom": 97, "magnetic_order": "none"}, "notes_on_the_results": {"notes": ["The least direct gap is only 1.33 eV in r²SCAN+rVV10, whose gaps are usually too narrow, so the electronic permittivity and the figures that grow with it may be too large. In our tests r²SCAN's ε∞ was 7% above measurement in GaAs, but 29% in Cu₂O, whose band edge has d states.", "Of the 9.76 that the ions add to the mean permittivity, 2.89 comes from the vibration at 121 cm⁻¹ (kinetic energy 60% Ge and 37% Te), 2.18 from that at 34 cm⁻¹ (85% Te and 11% Ba) and 1.62 from that at 72 cm⁻¹ (50% Ba and 45% Te). The polar vibrations' mean frequency, weighted by what each adds and taken over inverse squares, is 63 cm⁻¹.", "The lowest optical vibration's kinetic energy is 85% Te and 11% Ba, and the highest one's 85% F.", "In this method a strain lowers the structure's energy, so it is mechanically unstable, and these values are for it undistorted."]}, "run_times": {"this_property": ["r²SCAN+rVV10 finite-difference Γ-point phonons with their ground state (7 atoms, 100 k-points): 68 s on 16 vCPUs (Intel Xeon).", "r²SCAN DFPT permittivity and Born charges with their ground state (7 atoms, 100 k-points, further k-points of its own for the field's response): 20 s on 16 vCPUs (Intel Xeon).", "Together these used 23 vCPU-minutes."]}}